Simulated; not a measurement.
{"formula": "Y2RuZn", "space_group": "P4/mmm", "property": "electric field gradients and quadrupole couplings", "method": {"name": "r²SCAN", "program": "dft", "known_error": "In our tests on 74 crystals, 83 quadrupole couplings of various elements lay typically 10% from the measured ones, and within 25% four times in five, though small ones can be far off."}, "notes": ["The gradients are for atoms at rest. Vzz is the tensor's principal value of largest size. A coupling is the size of eQVzz/h, for the isotope's tabulated quadrupole moment Q (Stone, IAEA, INDC(NDS)-0833, 2021)."], "caution": "Some of these results are doubtful; see the notes after them.", "structure": {"cell": {"a": 4.877, "c": 3.505}, "sites": [["Y", "2e", 0, 0.5, 0.5], ["Ru", "1a", 0, 0, 0], ["Zn", "1c", 0.5, 0.5, 0]], "relaxed_in": "r²SCAN", "starting_structure": "a calculated one from the Open Quantum Materials Database"}, "values": {"sites": {"Y": {"Vzz_1e21_V_per_m2": 4.56, "asymmetry": 0.53}, "Ru": {"Vzz_1e21_V_per_m2": -3.88, "asymmetry": 0.0, "isotope": "101Ru", "quadrupole_coupling_size_MHz": 43.2, "highest_NQR_line_MHz": 13.0}, "Zn": {"Vzz_1e21_V_per_m2": -0.63, "asymmetry": 0.0, "Vzz_axis": "along c", "isotope": "67Zn", "quadrupole_coupling_size_MHz": 1.87, "highest_NQR_line_MHz": 0.56}}}, "ground_state": {"method": "r²SCAN", "program": "dft", "energy_above_hull_meV_per_atom": 45, "magnetic_order": "none"}, "notes_on_the_results": {"notes": ["At Y and Ru, a coarser mesh of k-points may change the gradient by up to a quarter, or by 0.04 × 10²¹ V/m² where it is small.", "The remaining notes are on the crystal's structure and ground state.", "The crystal lies 45 meV per atom above another structure of this formula, one from OQMD in space group P4/mmm too but with its atoms arranged differently."]}, "run_times": {"this_property": ["r²SCAN single point with electric field gradients (4 atoms, 11,776 k-points): 19 s on 16 vCPUs (Intel Xeon).", "r²SCAN single point with electric field gradients (4 atoms, 4,608 k-points): 14 s on 4 vCPUs (AMD EPYC).", "Together these used 6.0 vCPU-minutes."]}}